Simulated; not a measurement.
{"material": "amorphous Sn₆₇Ga₁₉Zn₁₄ oxide", "nominal_atomic_percent": {"Ga": 6.87, "O": 63.83, "Sn": 24.23, "Zn": 5.06}, "how_its_cells_were_made": "The learned potential PET-MAD-S 1.6 cooled 6 melts of about 99 atoms (starting temperature 3400 to 3600 K) at 74 to 80 K/ps, with its pressure corrected to DFT's, to 45% of their starting temperature, and then to 300 K in a few ps. VASP, in r²SCAN+rVV10 without spin, then relaxed each glass's atoms and volume at 0 K. Springs kept the hot anions from pairing. So fast a quench leaves more disorder than a real glass has, and the composition may really crystallise or unmix.", "cell": "Number 4 of 6. One cell's values scatter about the glass's.", "atoms_in_the_cell": {"Ga": 8, "O": 65, "Sn": 24, "Zn": 5}, "structure": {"method": "A learned potential's quench, last relaxed in r²SCAN+rVV10 by our DFT code.", "cubic_cell_side_angstrom": 10.77, "positions_angstrom": {"Ga": [[9.83, 5.82, 3.83], [3.91, 5.34, 1.69], [4.46, 8.34, 5.55], [8.11, 6.44, 6.52], [0.18, 5.21, 7.34], [1.29, 0.49, 7.07], [0.98, 9.65, 0.11], [7.47, 1.04, 4.0]], "O": [[3.71, 5.11, 3.54], [0.62, 6.39, 8.68], [10.16, 9.6, 6.66], [10.41, 0.68, 3.12], [5.29, 6.55, 1.26], [10.39, 8.94, 9.83], [0.28, 6.22, 0.46], [6.23, 1.82, 0.08], [7.65, 9.98, 9.01], [9.16, 4.93, 9.68], [2.86, 2.11, 9.82], [5.33, 2.48, 7.6], [0.63, 3.6, 10.18], [9.23, 1.73, 5.22], [6.99, 8.06, 6.51], [6.8, 1.67, 5.59], [2.9, 1.42, 7.14], [2.88, 7.7, 4.7], [0.41, 3.4, 7.44], [0.15, 2.94, 2.01], [9.72, 4.12, 4.58], [5.62, 7.01, 4.63], [2.8, 1.52, 2.13], [0.87, 6.19, 3.47], [8.21, 2.19, 2.63], [6.43, 6.13, 8.39], [8.82, 7.41, 8.1], [6.96, 4.83, 6.03], [0.87, 0.93, 5.32], [5.38, 8.56, 9.65], [6.65, 4.73, 3.11], [5.43, 9.45, 4.25], [2.98, 9.41, 2.24], [8.99, 2.35, 10.64], [2.77, 6.97, 1.61], [10.71, 0.92, 8.35], [4.82, 3.12, 4.9], [3.52, 6.63, 9.91], [2.72, 9.27, 10.23], [8.11, 2.9, 8.12], [0.59, 0.7, 0.39], [9.11, 5.62, 2.16], [4.9, 0.21, 9.35], [8.74, 6.97, 4.83], [7.15, 4.44, 0.56], [3.96, 5.33, 6.18], [4.69, 10.07, 6.66], [0.94, 6.3, 6.13], [1.96, 9.57, 7.48], [2.53, 4.38, 0.86], [8.04, 7.38, 0.0], [7.6, 7.97, 2.52], [0.24, 8.84, 1.63], [4.14, 7.71, 7.38], [0.48, 8.82, 4.43], [1.83, 3.55, 4.44], [5.24, 4.22, 9.46], [3.7, 0.89, 4.44], [5.32, 9.71, 1.22], [5.93, 1.17, 2.84], [4.61, 3.48, 1.86], [9.17, 5.01, 6.97], [8.2, 10.1, 4.26], [2.66, 4.73, 8.44], [8.26, 10.5, 0.98]], "Sn": [[4.77, 2.22, 9.44], [10.13, 10.39, 4.85], [3.77, 9.5, 8.39], [9.6, 1.23, 1.37], [5.46, 5.03, 4.75], [2.32, 5.69, 4.88], [4.34, 5.81, 8.18], [4.43, 10.57, 2.89], [7.17, 8.34, 4.42], [10.01, 2.7, 8.98], [1.81, 5.53, 10.14], [4.07, 8.14, 0.57], [9.82, 6.96, 9.81], [7.01, 8.12, 8.57], [6.53, 10.56, 10.6], [1.61, 8.08, 2.95], [6.52, 2.97, 1.83], [4.78, 1.31, 6.13], [0.09, 2.5, 4.12], [3.49, 2.78, 3.51], [7.26, 4.44, 9.3], [8.25, 3.28, 6.08], [7.25, 6.18, 1.66], [1.77, 2.43, 0.68]], "Zn": [[9.03, 8.73, 1.4], [0.93, 8.28, 6.34], [9.58, 10.04, 8.44], [10.05, 4.47, 0.89], [2.29, 2.97, 7.97]]}}, "density": {"method": "The volume that VASP's r²SCAN+rVV10 gave after the learned potential's quench.", "known_error": "It was 4% from the measured density (root mean square) in 45 oxide glasses and dense films.", "g_per_cm3": 6.35}, "thermal_conductivity": {"method": "Calculated by the harmonic theory of Allen and Feldman, in r²SCAN+rVV10 without spin, by our plane-wave PAW DFT code. That relaxed the cell's atoms again at its volume, to 0.003 eV/Å, and found its force constants by perturbation theory, at 500 eV and Γ. They were interpolated to 4×4×4 wavevectors, with the long-ranged forces of the Born charges. A mode's diffusivity sums its couplings to the others by the heat flux, and we gave that sum's delta function a Gaussian's standard deviation of 1 meV, which is four spacings of the lower half of the modes. The modes have Bose–Einstein statistics, and the structure is frozen at every temperature. Anharmonicity, the long free paths of sound waves, any electrons' heat and a film's interfaces are left out.", "known_error": "It usually reads low, and it failed its check on films. For about 55 bulk oxide glasses at room temperature, it gave a median 0.8 of the measured value, and 0.65 to 1.1 for eight in ten. About a quarter of those were measured as diffusivities, which we multiplied by our own heat capacities. For 19 oxide and nitride films the median was 0.8 too, but that range was 0.5 to 1.6, and it predicted the changes between one laboratory's films no better than assuming none. In–Zn and In–Ga–Zn oxides read 0.45 to 0.75, and no oxide of Hf or Zr could be checked. Other temperatures are nearly unchecked, and the cold values can be much lower still, as Si₃N₄'s was at 100 K.", "at_300_k_w_per_m_k": 0.865, "along_x_y_and_z_at_300_k_w_per_m_k": [0.903, 0.864, 0.827], "by_temperature_w_per_m_k": {"100 K": 0.474, "150 K": 0.632, "200 K": 0.738, "250 K": 0.813, "300 K": 0.865, "400 K": 0.929, "500 K": 0.964, "600 K": 0.985}}, "dielectric_response": {"method": "Perturbation theory in r²SCAN+rVV10 by our DFT code, on a shifted 2×2×2 mesh, with the ions' part from the harmonic modes at Γ. One soft mode can dominate that part in a cell.", "known_error": "These weren't themselves checked against measurements. In 356 oxide cells both constants were a median 2% above those of a method in VASP, whose static constant erred by about 25% against measured oxides. That one was 1.6 to 1.8 times too high for five of nine films with much La or Zr, and only 0.4 to 0.6 of the four highest measured constants, those of Nb₂O₅, SrTa₂O₆, LaLuO₃ and a bismuth borate.", "electronic_dielectric_constant": 4.2, "static_dielectric_constant": 14.5, "mean_born_charges_e": {"Ga": 3.07, "O": -2.07, "Sn": 4.13, "Zn": 2.24}}, "run_times": ["r²SCAN+rVV10 relaxation, perturbation theory with a field and Allen–Feldman sums in our DFT code (102 atoms): 831 s on 16 vCPUs (AMD EPYC)."]}